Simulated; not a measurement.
{"formula": "CdO", "space_group": "Fm-3m", "property": "the optical frequencies, with the atoms that move in each", "method": {"name": "lattice dynamics at Γ, starting from the crystal as relaxed in RPBE", "program": "our DFT code", "run_in": "RPBE", "as_run": ["Our DFT code calculated the vibrations at Γ by perturbation theory in RPBE, for the relaxed crystal."], "in_general": "The harmonic frequencies at the zone centre of the primitive cell are calculated in the ground state's own method and magnetic order, for a metal or an insulator. They leave out the longitudinal shift, anharmonicity and the rest of the zone, so they can't show that a crystal is stable. Against 15 or more crystals' measurements, r²SCAN's and HSE06's highest frequency was typically 2 or 3% off, more if soft. Our DFT code gives the force constants, or VASP the forces on displaced atoms, from which our own scripts take them. The scripts impose the crystal's symmetry and the acoustic sum rule, and find the modes."}, "notes": ["Our DFT code calculated the vibrations at Γ by perturbation theory in RPBE, for the relaxed crystal."], "values": {"lowest_optical_vibration_at_Γ_in_cm⁻¹": 207, "highest_vibration_at_Γ_without_the_longitudinal_shift_in_cm⁻¹": 207}, "structure": {"cell": {"a": 4.824}, "sites": [["Cd", "4a", 0, 0, 0], ["O", "4b", 0.5, 0.5, 0.5]], "relaxed_in": "RPBE", "starting_structure": "a measured one from the Crystallography Open Database"}, "notes_on_the_results": {"notes": ["Optical vibrations at Γ in cm⁻¹: 207 (×3). Its kinetic energy is 88% O and 12% Cd.", "Each element's frequency in cm⁻¹, if one of its atoms moved in every primitive cell, all in step, with the other atoms held, as a root mean square over sites and directions: Cd 73 and O 194. That leaves out the forces between an atom and its own copies, the nearest 3.4 Å away, so an atom that moved alone could be far faster. The root mean square of all the frequencies at Γ, with the three acoustic ones as zero, is 147 cm⁻¹."]}, "run_times": {"this_calculation": ["Our DFT code, RPBE DFPT Γ-point phonons with their ground state (2 atoms, 19×19×19 k-mesh): 62 s on 4 vCPUs (Intel Xeon)."]}}